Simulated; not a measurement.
{"material": "amorphous As₁₉Ge₁₆Se₆₅", "family": "selector and phase-change alloys", "design": {"base": "Se", "second": "Ge", "second_percent": 16, "third": "As", "third_percent": 19, "fourth": null, "fourth_percent": 0}, "nominal_atomic_percent": {"As": 19.0, "Ge": 16.0, "Se": 65.0}, "method": "One cell of this glass, which learned potentials quenched from the melt and DFT then relaxed. One cell's values scatter about the glass's. The melts were cooled under a load, which was chosen to bring six trial glasses near their measured densities. So fast a quench leaves more disorder than a real glass has, and the composition may really crystallise or unmix. VASP then calculated the cells in r²SCAN+rVV10 at one k-point, without spin. A cell counts as relaxed if no force is over 0.15 eV/Å. A learned potential proposes how the ions follow a strain or a field, and directions in which it slides are pinned. That can leave one cell's modulus a fifth too high. The moduli are Voigt's averages, an upper bound. Neighbours are counted within 0.4 Å of the sum of their covalent radii but not across four-membered rings, and their means are over the atoms. The mean bond length averages each kind of bond's median. The formation energy is from the elements' crystals and molecules, whose runs had their own cutoff and k-meshes, with no correction. The electrons' responses are plain r²SCAN's. The spectrum is of independent electrons on a finer mesh, with the empty bands raised by HSE06's shift. Tauc's line is fitted where α is 100,000 to 400,000 per cm. The index is at 1550 nm, from that spectrum alone. The index leaves out the defects' absorption, below the Tauc gap or under 0.25 eV in r²SCAN. A nearly gapless cell's index can be a fifth from the others'.", "check_against_measurements": {"summary": "Against measurements on chalcogenide films and glasses, this method's mean error, and its root-mean-square error in a change, were: density 3% low and 4% (32 cases, and 1 with no value); Young's modulus 14% low and 20% (32 cases); index 7% high and 11% (18 cases); dielectric constant κ 4% high and 24% (8 cases, and 2 with no value); Tauc gap 22% low and 29% (27 cases). Over amorphous materials of all sorts, they were 1% high and 2% for 50 bond lengths, and 1% high and 13% for 53 coordination numbers. Between like materials the Tauc gap did no better than predicting no change. There were too few cases to judge dielectric constant κ. No formation energy or thermal conductivity was compared.", "properties": {"density": {"bar": "met", "least_change_taken_as_resolved": "10%"}, "Young's modulus": {"bar": "missed, with an error in a change of 20%, against a bar of 13% and 44% for predicting no change", "least_change_taken_as_resolved": "22%"}, "refractive index": {"bar": "missed, with an error in a change of 11%, against a bar of 3.5% and 22% for predicting no change", "least_change_taken_as_resolved": "13%"}, "mean bond length": {"bar": "missed, with an error in a change of 2.7% among films, against a bar of 2% and 22% for predicting no change", "least_change_taken_as_resolved": "4%"}, "mean coordination number": {"bar": "missed, with an error in a change of 13% (15% among films), against a bar of 10% and 69% for predicting no change", "least_change_taken_as_resolved": "17%"}}, "failed": {"Tauc gap, between like materials": "an error in a change of 29%, against a bar of 9% and 24% for predicting no change"}}, "atoms_in_the_cell": {"As": 20, "Ge": 16, "Se": 67}, "density_g_per_cm3": 4.305, "youngs_modulus_gpa": 16.676, "mean_coordination": 2.505, "mean_bond_length_angstrom": 2.403, "formation_energy_ev_per_atom": -0.11, "refractive_index": 2.605, "tauc_gap_ev": 1.666, "bulk_modulus_gpa": 12.089, "shear_modulus_gpa": 6.565, "hse06_gap_between_levels_at_gamma_ev": 0.28, "failures": ["It gave no response to a field. Its gap in r²SCAN is under 0.25 eV, which is too narrow for a finite field."], "structure_from_the_learned_potential": {"cubic_cell_side_angstrom": 14.523, "positions_angstrom": {"As": [[10.951, 11.48, 0.032], [4.91, 7.563, 4.147], [6.0, 2.561, 6.472], [5.755, 14.432, 2.019], [5.802, 6.098, 12.2], [12.895, 3.138, 9.251], [1.084, 12.457, 8.539], [9.52, 3.924, 6.782], [0.4, 9.565, 10.499], [8.18, 1.166, 0.055], [1.601, 3.665, 6.518], [12.59, 2.983, 3.058], [0.937, 0.831, 13.652], [4.732, 7.783, 8.367], [2.873, 11.43, 5.466], [13.258, 14.05, 10.852], [10.557, 0.734, 4.848], [4.333, 1.416, 12.263], [11.245, 3.065, 0.922], [12.271, 10.747, 4.287]], "Ge": [[7.502, 10.279, 12.088], [10.106, 4.55, 10.267], [6.251, 0.121, 6.853], [7.974, 6.978, 3.488], [8.708, 12.804, 6.593], [4.033, 4.926, 9.38], [12.977, 9.35, 1.265], [3.126, 0.375, 5.413], [3.471, 13.112, 13.959], [5.206, 9.669, 14.066], [0.017, 5.091, 1.358], [0.164, 7.216, 13.02], [10.494, 12.054, 11.105], [1.437, 6.227, 4.617], [9.676, 9.557, 5.52], [13.183, 6.559, 9.872]], "Se": [[3.688, 0.508, 0.815], [7.751, 13.885, 8.504], [4.013, 13.942, 7.396], [6.133, 5.786, 8.696], [12.895, 11.753, 1.439], [11.806, 9.785, 6.484], [0.403, 9.088, 14.461], [6.649, 8.916, 3.079], [8.294, 9.163, 10.171], [3.939, 7.796, 0.256], [9.125, 6.279, 1.521], [14.237, 4.943, 5.665], [13.363, 12.042, 9.054], [12.933, 8.569, 3.467], [2.03, 1.625, 11.614], [10.227, 0.8, 1.226], [2.178, 9.736, 3.856], [9.161, 5.593, 12.215], [7.205, 13.613, 4.925], [1.577, 6.626, 2.319], [0.81, 5.039, 13.651], [8.361, 12.486, 12.022], [9.935, 10.767, 3.523], [6.748, 2.084, 1.787], [4.229, 11.363, 0.887], [5.159, 10.13, 11.73], [3.144, 4.603, 4.929], [8.051, 2.724, 5.269], [4.708, 13.551, 11.987], [10.919, 9.039, 0.135], [5.313, 1.819, 10.016], [1.472, 8.373, 5.673], [7.564, 9.404, 14.308], [2.299, 10.503, 9.419], [11.726, 3.206, 11.348], [12.313, 11.715, 12.595], [10.92, 14.233, 10.268], [5.385, 8.675, 6.258], [0.271, 2.85, 2.11], [13.224, 1.093, 13.039], [9.35, 7.212, 5.398], [2.885, 13.179, 3.788], [6.221, 5.518, 4.114], [14.006, 8.344, 8.589], [12.532, 7.311, 12.028], [1.806, 7.816, 11.442], [7.312, 13.47, 0.466], [14.167, 1.133, 9.228], [7.278, 4.219, 12.444], [10.507, 9.916, 9.992], [11.4, 2.498, 6.338], [12.388, 5.783, 1.649], [5.477, 6.054, 0.068], [8.104, 10.557, 6.949], [2.659, 6.507, 8.27], [3.8, 4.877, 11.751], [1.171, 12.914, 13.47], [3.518, 2.679, 8.763], [9.254, 3.964, 2.046], [12.644, 0.572, 3.654], [8.643, 3.197, 8.954], [11.076, 6.169, 8.804], [0.15, 4.7, 9.831], [10.994, 13.335, 6.277], [1.033, 1.453, 5.648], [4.737, 1.9, 4.504], [0.623, 11.818, 6.262]]}}, "structure_relaxed_by_dft": {"cubic_cell_side_angstrom": 14.529, "positions_angstrom": {"As": [[10.903, 11.447, 14.501], [4.853, 7.498, 4.111], [6.003, 2.621, 6.481], [5.67, 14.402, 2.058], [5.916, 6.025, 12.194], [13.007, 3.254, 9.1], [1.195, 12.509, 8.623], [9.499, 3.948, 6.763], [0.442, 9.581, 10.539], [8.186, 1.161, 0.17], [1.706, 3.782, 6.558], [12.743, 2.943, 3.273], [1.021, 0.767, 13.571], [4.752, 7.817, 8.337], [2.784, 11.48, 5.431], [13.183, 14.233, 10.783], [10.561, 0.73, 4.916], [4.368, 1.344, 12.226], [11.302, 3.119, 1.188], [12.149, 10.724, 4.235]], "Ge": [[7.558, 10.206, 12.151], [10.136, 4.638, 10.172], [6.263, 0.171, 6.891], [7.969, 6.992, 3.502], [8.684, 12.796, 6.644], [4.066, 4.91, 9.381], [12.967, 9.343, 1.265], [3.108, 0.416, 5.465], [3.481, 13.047, 13.939], [5.2, 9.597, 14.105], [14.512, 5.056, 1.287], [0.176, 7.233, 13.013], [10.501, 12.049, 11.06], [1.37, 6.281, 4.579], [9.581, 9.55, 5.599], [13.251, 6.609, 9.822]], "Se": [[3.634, 0.471, 0.758], [7.713, 13.869, 8.562], [4.034, 13.902, 7.381], [6.15, 5.827, 8.685], [12.786, 11.745, 1.467], [11.738, 9.817, 6.508], [0.388, 9.112, 14.456], [6.6, 8.886, 3.065], [8.421, 9.019, 10.299], [3.966, 7.683, 0.253], [9.194, 6.346, 1.557], [14.268, 5.034, 5.794], [13.463, 12.112, 9.174], [12.853, 8.537, 3.47], [2.063, 1.567, 11.518], [10.135, 0.849, 1.519], [2.105, 9.781, 3.82], [9.311, 5.52, 12.25], [7.25, 13.694, 4.959], [1.387, 6.718, 2.291], [0.859, 5.05, 13.62], [8.413, 12.419, 12.069], [9.788, 10.689, 3.545], [6.681, 2.045, 1.86], [4.161, 11.298, 0.889], [5.221, 10.038, 11.753], [3.106, 4.694, 4.805], [8.07, 2.713, 5.234], [4.714, 13.475, 11.956], [10.923, 9.011, 0.113], [5.358, 1.79, 9.984], [1.429, 8.417, 5.649], [7.553, 9.4, 14.41], [2.364, 10.584, 9.534], [11.745, 3.183, 11.124], [12.316, 11.697, 12.562], [10.842, 14.288, 10.249], [5.35, 8.651, 6.192], [0.251, 2.789, 1.998], [13.281, 1.079, 12.929], [9.26, 7.194, 5.492], [2.624, 13.277, 3.822], [6.221, 5.486, 4.033], [14.112, 8.401, 8.57], [12.562, 7.368, 11.969], [1.847, 7.826, 11.461], [7.275, 13.463, 0.542], [14.081, 1.116, 9.031], [7.425, 4.155, 12.445], [10.526, 9.977, 9.836], [11.392, 2.482, 6.431], [12.334, 5.748, 1.469], [5.593, 6.019, 0.065], [8.008, 10.567, 7.019], [2.707, 6.51, 8.261], [3.882, 4.839, 11.751], [1.18, 12.857, 13.395], [3.563, 2.649, 8.719], [9.223, 4.014, 2.049], [12.711, 0.574, 3.803], [8.592, 3.288, 8.928], [11.184, 6.185, 8.663], [0.245, 4.761, 9.864], [10.987, 13.282, 6.275], [1.061, 1.586, 5.68], [4.727, 1.915, 4.527], [0.563, 11.773, 6.412]]}}, "run_times": ["melt and quench on a learned NEP in LAMMPS, and an anneal on PET-MAD-S 1.6, 6 runs (97 to 103 atoms): 1,016 to 1,145 s each on 4 vCPUs (AMD EPYC).", "r²SCAN+rVV10 relaxation in VASP, 6 runs (97 to 103 atoms): 493 to 1,612 s each on 16 vCPUs (AMD EPYC).", "r²SCAN response to a field in VASP, 3 runs (97 to 103 atoms): 1,230 to 2,595 s each on 16 vCPUs (AMD EPYC, Intel Xeon).", "r²SCAN+rVV10 force constants in VASP, 3 runs (97 to 103 atoms): 451 to 666 s each on 16 vCPUs (AMD EPYC, Intel Xeon).", "r²SCAN+rVV10 elastic constants in VASP, 6 runs (97 to 103 atoms): 1,075 to 2,074 s each on 16 vCPUs (AMD EPYC).", "HSE06 levels in VASP, 4 runs (97 to 103 atoms): 178 to 325 s each on 16 vCPUs (AMD EPYC).", "r²SCAN optical spectrum in VASP, 4 runs (97 to 103 atoms): 445 to 934 s each on 16 vCPUs (AMD EPYC, Intel Xeon).", "r²SCAN response to a field in VASP, with no result: 194 s on 16 vCPUs (AMD EPYC)."]}